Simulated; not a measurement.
{"formula": "Ca3TeO6", "space_group": "P2_1/c", "property": "elastic stiffness", "method": {"name": "r²SCAN, from the stresses under strains of about 1% with the atoms relaxed, at 0 K", "program": "dft", "known_error": "In our tests of r²SCAN on semiconductors and insulators without moments, the bulk modulus was typically 6% from the measured one (167 crystals), and the shear modulus 4%, mostly too high (57)."}, "notes": ["The constants are the independent ones, in Voigt's notation, with x along a and y in the plane of a and b.", "The first three moduli are a polycrystal's, as Hill's means of Reuss's and Voigt's bounds, and they give the sound speeds and the Debye temperature. The hydrostatic bulk modulus is a single crystal's, in the limit of zero pressure. The minimum conductivity is Cahill's estimate of what vibrations alone would carry in the same solid fully disordered, at high temperature, and isn't the crystal's.", "An elastically stable crystal can still have unstable vibrations.", "The values leave out spin–orbit coupling.", "The remaining notes are on the crystal's structure and ground state.", "The gap in r²SCAN is typically 20 to 30% too narrow, by our tests."], "values": {"bulk_modulus_GPa": 126, "shear_modulus_GPa": 68.8, "young_modulus_GPa": 175, "poisson_ratio": 0.27, "elastically_stable": true, "elastic_constants_GPa": {"C11": 213, "C12": 94.7, "C13": 71.0, "C22": 238, "C23": 69.2, "C33": 214, "C44": 72.5, "C55": 60.6, "C66": 74.8, "C15": -1.9, "C25": -15.7, "C35": 19.1, "C46": -6.0}, "density_g_per_cm3": 4.4, "hydrostatic_bulk_modulus_GPa": 125, "bulk_modulus_bounds_GPa": [125, 126], "shear_modulus_bounds_GPa": [67.4, 70.2], "universal_anisotropy_index": 0.22, "bulk_over_shear_modulus": 1.83, "young_moduli_along_x_y_z_GPa": [166, 182, 174], "linear_compressibilities_along_x_y_z_per_TPa": [2.66, 2.22, 3.1], "longitudinal_sound_speed_km_per_s": 7.03, "transverse_sound_speed_km_per_s": 3.95, "mean_sound_speed_km_per_s": 4.4, "debye_temperature_K": 557, "minimum_lattice_thermal_conductivity_W_per_m_K": 1.5}, "structure": {"cell": {"a": 5.566, "b": 5.812, "c": 9.742, "beta": 124.55}, "sites": [["Ca", "2a", 0, 0, 0], ["Ca", "4e", 0.2288, 0.0549, 0.745], ["Te", "2d", 0.5, 0, 0.5], ["O", "4e", 0.1689, 0.1784, 0.4505], ["O", "4e", 0.26, 0.7258, 0.43], ["O", "4e", 0.3885, 0.0542, 0.2752]], "relaxed_in": "r²SCAN", "starting_structure": "a calculated one from the Materials Project"}, "ground_state": {"method": "r²SCAN", "program": "dft", "energy_above_hull_meV_per_atom": 0, "magnetic_order": "none"}, "run_times": {"this_property": ["r²SCAN relaxation in a fixed cell for the elastic constants, 9 runs (20 atoms, 72 k-points): from 9 s (1 step) to 24 s (4 steps) on 16 vCPUs, summing to 2.4 min."]}}